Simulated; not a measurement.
{"material": "amorphous Si₉₅Al₅ oxide", "nominal_atomic_percent": {"Al": 1.68, "O": 66.39, "Si": 31.93}, "how_its_cells_were_made": "The learned potential PET-MAD-S 1.6 cooled 6 melts of about 101 atoms (starting temperature 4400 to 4500 K) at 96 to 99 K/ps, with its pressure corrected to DFT's, to 45% of their starting temperature, and then to 300 K in a few ps. VASP, in r²SCAN+rVV10 without spin, then relaxed each glass's atoms and volume at 0 K. Springs kept the hot anions from pairing. So fast a quench leaves more disorder than a real glass has, and the composition may really crystallise or unmix.", "cell": "Number 5 of 6. One cell's values scatter about the glass's.", "atoms_in_the_cell": {"O": 66, "Si": 33}, "structure": {"method": "A learned potential's quench, last relaxed in r²SCAN+rVV10 by our DFT code.", "cubic_cell_side_angstrom": 11.302, "positions_angstrom": {"O": [[0.12, 1.2, 4.47], [2.12, 9.7, 6.76], [5.79, 8.64, 8.43], [2.14, 7.39, 2.31], [4.17, 3.1, 5.13], [10.98, 7.08, 3.03], [7.05, 8.8, 6.12], [10.74, 3.34, 5.99], [8.48, 2.65, 0.99], [4.61, 6.4, 1.57], [1.08, 4.96, 2.09], [8.41, 10.25, 4.41], [9.52, 6.17, 9.99], [6.81, 6.77, 11.11], [1.13, 5.08, 7.15], [6.56, 10.91, 9.42], [1.67, 2.58, 3.01], [2.45, 7.2, 6.2], [1.99, 6.92, 8.86], [6.85, 3.7, 5.08], [10.84, 5.78, 5.19], [10.42, 2.98, 2.73], [6.48, 0.93, 1.45], [6.75, 7.83, 2.21], [9.09, 1.34, 5.3], [7.26, 9.34, 0.13], [8.25, 4.42, 2.98], [10.47, 7.84, 8.23], [8.94, 0.59, 2.53], [10.97, 1.16, 7.26], [8.01, 7.21, 7.98], [2.59, 5.87, 11.28], [11.28, 10.29, 8.62], [2.46, 9.18, 4.22], [3.44, 9.58, 1.67], [9.76, 4.9, 0.93], [8.89, 9.66, 9.38], [4.34, 10.72, 7.85], [1.55, 2.71, 0.42], [6.94, 1.13, 3.96], [5.93, 3.19, 2.68], [3.67, 5.38, 7.67], [9.83, 5.31, 7.56], [3.08, 0.57, 5.75], [5.0, 4.78, 10.99], [0.14, 6.83, 0.51], [4.37, 7.19, 10.09], [2.26, 8.58, 10.86], [6.04, 5.71, 3.64], [2.21, 11.28, 0.07], [4.35, 10.01, 10.41], [4.5, 7.94, 3.54], [0.27, 0.85, 1.62], [9.0, 7.49, 0.91], [0.3, 8.35, 5.33], [5.77, 6.6, 6.64], [0.28, 1.15, 10.06], [6.13, 5.64, 8.91], [5.55, 1.42, 6.04], [9.15, 7.8, 4.9], [9.42, 9.76, 6.78], [5.66, 3.84, 7.3], [2.04, 0.59, 8.2], [4.48, 1.05, 3.46], [8.49, 0.29, 11.15], [3.44, 4.0, 1.67]], "Si": [[9.25, 3.74, 1.9], [10.58, 1.75, 5.79], [0.46, 0.53, 8.55], [8.53, 9.14, 5.56], [4.21, 1.45, 5.04], [2.75, 7.15, 10.26], [2.93, 11.04, 7.15], [9.43, 6.6, 8.44], [0.23, 1.81, 2.96], [7.81, 10.38, 10.32], [8.4, 0.51, 4.08], [2.29, 6.17, 7.45], [5.64, 3.05, 5.93], [3.07, 9.89, 0.1], [5.27, 5.37, 7.58], [5.23, 10.06, 9.03], [5.51, 6.96, 2.78], [10.96, 4.85, 6.49], [10.64, 7.26, 4.6], [8.11, 1.09, 1.19], [3.12, 8.54, 2.9], [5.89, 1.57, 2.82], [1.86, 8.6, 5.62], [10.01, 9.39, 8.24], [7.46, 7.88, 0.77], [1.08, 1.15, 0.2], [6.64, 7.8, 7.32], [9.92, 6.35, 0.23], [6.76, 4.27, 3.57], [5.59, 6.13, 10.31], [0.8, 6.55, 1.98], [3.88, 5.22, 0.76], [1.89, 3.59, 1.78]]}}, "density": {"method": "The volume that VASP's r²SCAN+rVV10 gave after the learned potential's quench.", "known_error": "It was 4% from the measured density (root mean square) in 45 oxide glasses and dense films.", "g_per_cm3": 2.28}, "thermal_conductivity": {"method": "Calculated by the harmonic theory of Allen and Feldman, in r²SCAN+rVV10 without spin, by our plane-wave PAW DFT code. That relaxed the cell's atoms again at its volume, to 0.003 eV/Å, and found its force constants by perturbation theory, at 500 eV and Γ. They were interpolated to 4×4×4 wavevectors, with the long-ranged forces of the Born charges. A mode's diffusivity sums its couplings to the others by the heat flux, and we gave that sum's delta function a Gaussian's standard deviation of 1.5 meV, which is four spacings of the lower half of the modes. The modes have Bose–Einstein statistics, and the structure is frozen at every temperature. Anharmonicity, the long free paths of sound waves, any electrons' heat and a film's interfaces are left out.", "known_error": "It usually reads low, and it failed its check on films. For about 55 bulk oxide glasses at room temperature, it gave a median 0.8 of the measured value, and 0.65 to 1.1 for eight in ten. About a quarter of those were measured as diffusivities, which we multiplied by our own heat capacities. For 19 oxide and nitride films the median was 0.8 too, but that range was 0.5 to 1.6, and it predicted the changes between one laboratory's films no better than assuming none. In–Zn and In–Ga–Zn oxides read 0.45 to 0.75, and no oxide of Hf or Zr could be checked. Other temperatures are nearly unchecked, and the cold values can be much lower still, as Si₃N₄'s was at 100 K.", "at_300_k_w_per_m_k": 0.95, "along_x_y_and_z_at_300_k_w_per_m_k": [0.926, 0.93, 0.992], "by_temperature_w_per_m_k": {"100 K": 0.454, "150 K": 0.645, "200 K": 0.779, "250 K": 0.877, "300 K": 0.95, "400 K": 1.05, "500 K": 1.11, "600 K": 1.15}}, "dielectric_response": {"method": "Perturbation theory in r²SCAN+rVV10 by our DFT code, on a shifted 2×2×2 mesh, with the ions' part from the harmonic modes at Γ. One soft mode can dominate that part in a cell.", "known_error": "These weren't themselves checked against measurements. In 356 oxide cells both constants were a median 2% above those of a method in VASP, whose static constant erred by about 25% against measured oxides. That one was 1.6 to 1.8 times too high for five of nine films with much La or Zr, and only 0.4 to 0.6 of the four highest measured constants, those of Nb₂O₅, SrTa₂O₆, LaLuO₃ and a bismuth borate.", "electronic_dielectric_constant": 2.17, "static_dielectric_constant": 3.84, "mean_born_charges_e": {"O": -1.6, "Si": 3.2}}, "run_times": ["r²SCAN+rVV10 relaxation, perturbation theory with a field and Allen–Feldman sums in our DFT code (99 atoms): 391 s on 16 vCPUs (AMD EPYC)."]}